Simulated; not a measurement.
{"formula": "Tl2Y2PaS6", "space_group": "C2/m", "property": "orbital make-up of the electronic states", "method": {"name": "r²SCAN+rVV10, with Löwdin's projections of the states", "program": "our DFT code", "known_error": "In our tests on 61 crystals, our DFT code and VASP agreed within 0.05 eV on a centre and 1 point on a share nine times in ten, but another choice of orbitals often changes a share by 10 to 60% of itself, and typically moves a centre by 0.1 eV, or by 0.3 for an early metal's d and 0.7 for a metal's p."}, "notes": ["Our DFT code projects the states on free atoms' orbitals, made orthogonal by Löwdin's method, and our own script averages over energy, so counts and shares are approximate.", "A shell's centre is the mean energy of the middle 80% of its filled states, over all its element's atoms, and its marks are the means around their 10% and 90% points. Its count includes its share of the bonds, so a formally empty shell has one too.", "Energies are from the valence-band top, and states are counted down to −12 eV, or −17 for Tl 6s, Tl 6p, Y 4d, Pa 6d and S 3p. A shell may have gaps between its marks, so its centre is a mean and needn't be a level. Weight in a distant band can pull a mark far out, and the centre too.", "In reality the 5f states of Pa are much changed by spin–orbit coupling and by correlation, which are left out, so their figures are only a rough guide.", "The shares of the highest filled and the lowest empty state are means over any states that are degenerate with them. Those within 0.3 eV can differ, since a flatter band nearby can outweigh that state.", "The rest of the states lies in shells that aren't named, such as most elements' outer s, or in no orbital, as between the atoms. Most metals' empty p shells aren't projected on, so their neighbours' counts and shares take in part of that weight.", "The d shells of Y and Pa are wide enough to take in part of the neighbours' states, so their weight in the filled states can be too high.", "These states are calculated without spin–orbit coupling, which would split Tl 6p.", "The remaining notes are on the crystal's structure and ground state.", "Few compounds of Pa have been made, so a missing competing phase is likelier than usual.", "A partly filled 5f shell has several states in r²SCAN, and a calculation can end in one that is up to 0.1 eV per atom above the lowest, with another gap and another ranking of the magnetic orders.", "r²SCAN puts the filled 5f levels of protactinium too high and the empty ones too low, so the real gap may be much wider than r²SCAN's.", "With spin–orbit coupling a gap in r²SCAN+rVV10 is usually too narrow, so it needn't be nearer the real one than the gap without.", "r²SCAN+rVV10 can choose the wrong magnetic order, or give one to a crystal that really has none."], "caution": "The crystal's structure or ground state is in some doubt; see the notes after the results.", "structure": {"cell": {"a": 6.936, "b": 12.026, "c": 7.816, "beta": 107.35}, "sites": [["Tl", "4g", 0, 0.1677, 0], ["Y", "4h", 0, 0.3336, 0.5], ["Pa", "2c", 0, 0, 0.5], ["S", "4i", 0.2639, 0, 0.3014], ["S", "8j", 0.2309, 0.1666, 0.6975]], "relaxed_in": "r²SCAN+rVV10", "starting_structure": "a calculated one from the Alexandria database"}, "values": {"filled_shells": {"Tl 6s": {"electrons_per_atom": 1.9, "centre_eV": -5.54, "lower_mark_eV": -7.0, "upper_mark_eV": -2.4}, "Tl 6p": {"electrons_per_atom": 0.8, "centre_eV": null, "lower_mark_eV": null, "upper_mark_eV": -3.1}, "Y 4d": {"electrons_per_atom": 1.7, "centre_eV": null, "lower_mark_eV": null, "upper_mark_eV": -2.9}, "Pa 6d": {"electrons_per_atom": 2.4, "centre_eV": null, "lower_mark_eV": null, "upper_mark_eV": -3.2}, "Pa 5f": {"electrons_per_atom": 1.8, "centre_eV": -1.32, "lower_mark_eV": -3.7, "upper_mark_eV": 0.0}, "S 3p": {"electrons_per_atom": 4.6, "centre_eV": -3.61, "lower_mark_eV": -5.0, "upper_mark_eV": -2.6}}, "shares_within_0.3_eV_of_the_valence_band_top_percent": {"Pa 5f": 95, "Y 4d": 3, "S 3p": 1, "Tl 6p": 1, "the rest": 1}, "shares_within_0.3_eV_of_the_conduction_band_bottom_percent": {"Pa 5f": 45, "Y 4d": 29, "Tl 6p": 8, "Pa 6d": 7, "S 3p": 6, "the rest": 5}, "shares_of_the_highest_filled_state_percent": {"Pa 5f": 99}, "shares_of_the_lowest_empty_state_percent": {"Pa 5f": 39, "Y 4d": 26, "Tl 6p": 16, "Pa 6d": 7, "S 3p": 4, "the rest": 7}, "other_spins_edge_below_the_valence_band_top_eV": 1.6, "other_spins_edge_above_the_conduction_band_bottom_eV": 0.14, "top_and_bottom_have_opposite_spins": false}, "ground_state": {"method": "r²SCAN+rVV10", "program": "our DFT code", "energy_above_hull_meV_per_atom": 38, "magnetic_order": "ferromagnetic", "kind_of_order_is_decided_in_this_method": false}, "notes_on_the_results": {"notes": ["Part of Tl 6p lies far down, among the s bands, which pull its lower mark down to −13.3 eV, and can pull its centre too, which comes out at −5.69 eV, so neither is given as a value.", "Part of Y 4d lies far down, among the s bands, which pull its lower mark down to −13.0 eV, and can pull its centre too, which comes out at −4.82 eV, so neither is given as a value.", "Part of Pa 6d lies far down, among the s bands, which pull its lower mark down to −13.6 eV, and can pull its centre too, which comes out at −5.77 eV, so neither is given as a value.", "The remaining notes are on the crystal's structure and ground state.", "The ground state's moments on protactinium are the spins alone, without the orbital moments that spin–orbit coupling brings. The real moments on protactinium, and their order, may be quite different, or they may vanish.", "The magnetic order is undecided, since the lowest states are too close to rank with confidence."]}, "run_times": {"this_property": ["Our DFT code, r²SCAN+rVV10 single point with density of states (11 atoms, 100 k-points, 800-point k-mesh for the density of states, spin-polarised): 2.1 min on 16 vCPUs (Intel Xeon)."]}}